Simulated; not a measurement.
{"formula": "Rh2Cd5", "space_group": "Pbam", "property": "electric field gradients and quadrupole couplings", "method": {"name": "r²SCAN", "program": "dft", "known_error": "In our tests on 74 crystals, 83 quadrupole couplings of various elements lay typically 10% from the measured ones, and within 25% four times in five, though small ones can be far off."}, "notes": ["The gradients are for atoms at rest. Vzz is the tensor's principal value of largest size. A site's number counts its element's sites in the structure's order."], "caution": "Some of these results are doubtful; see the notes after them.", "values": {"sites": {"Rh": {"Vzz_1e21_V_per_m2": -2.87, "asymmetry": 0.83}, "Cd1": {"Vzz_1e21_V_per_m2": 17.4, "asymmetry": 0.57, "Vzz_axis": "at 88° to its shortest bond (to Rh)"}, "Cd2": {"Vzz_1e21_V_per_m2": 18.5, "asymmetry": 0.35, "Vzz_axis": "along c"}, "Cd3": {"Vzz_1e21_V_per_m2": 16.3, "asymmetry": 0.42, "Vzz_axis": "at 89° to its shortest bond (to Rh)"}}}, "structure": {"cell": {"a": 5.663, "b": 10.686, "c": 4.368}, "sites": [["Rh", "4g", 0.1419, 0.1444, 0], ["Cd", "2b", 0, 0, 0.5], ["Cd", "4g", 0.1637, 0.4024, 0], ["Cd", "4h", 0.1041, 0.7244, 0.5]], "relaxed_in": "r²SCAN", "starting_structure": "a calculated one from the Materials Cloud three-dimensional crystals database, as copied in the data set Massive Atomic Diversity"}, "ground_state": {"method": "r²SCAN", "program": "dft", "energy_above_hull_meV_per_atom": 0, "magnetic_order": "none"}, "notes_on_the_results": {"notes": ["At Rh, a coarser mesh of k-points may change the gradient by up to a quarter, or by 0.04 × 10²¹ V/m² where it is small.", "Where the asymmetry is near 1, Vzz's sign and axis say little."]}, "run_times": {"this_property": ["r²SCAN single point with electric field gradients, 2 runs (14 atoms): 13 s (360 k-points) and 23 s (704 k-points) on 16 vCPUs (AMD EPYC)."]}}